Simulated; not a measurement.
{"formula": "MgAuF6", "space_group": "R-3", "property": "a calculation that gave no result", "of": {"calculation": "magnetocrystalline anisotropy", "settings": {"functional": "r2SCAN", "self-consistent": false}}, "method": {"name": "magnetocrystalline anisotropy, for the crystal as relaxed in r²SCAN", "program": "dft"}, "notes": ["The remaining notes are on the crystal's structure and ground state.", "r²SCAN can choose the wrong magnetic order, or give one to a crystal that really has none."], "caution": "The crystal's structure or ground state is in some doubt; see the notes after the results.", "structure": {"cell": {"a": 5.019, "c": 13.962}, "sites": [["Mg", "3a", 0, 0, 0], ["Au", "3b", 0, 0, 0.5], ["F", "18f", 0.0001, 0.3526, 0.7492]], "relaxed_in": "r²SCAN", "starting_structure": "a calculated one from the Alexandria database"}, "ground_state": {"method": "r²SCAN", "program": "dft", "energy_above_hull_meV_per_atom": 66, "magnetic_order": "ferromagnetic", "kind_of_order_is_decided_in_this_method": false}, "notes_on_the_results": {"notes": ["The anisotropy is not settled, since second variation couldn't be solved, and self-consistent runs alone aren't made for an order of so low a symmetry. The finest k-mesh has 100 points, with a smearing of 0.05 eV.", "The remaining notes are on the crystal's structure and ground state.", "The magnetic order is undecided, since the lowest states are too close to rank with confidence.", "A distortion to a lower symmetry strains the crystal by up to 2.7% and shifts atoms by up to 0.08 Å, which is averaged out in the structure that is given.", "Without a U, the gap in r²SCAN of a compound with moments on an open d shell can be several times too narrow."]}, "run_times": {"this_calculation": ["r²SCAN single point with force-theorem magnetic anisotropy, stopped by an error (8 atoms, 100 k-points, spin-polarised): 13 s on 16 vCPUs (AMD EPYC).", "r²SCAN single point (8 atoms, 100 k-points, spin-polarised): 20 s on 4 vCPUs (AMD EPYC).", "pymatgen, Ewald sums of magnetic dipoles: 1 s on 4 vCPUs (AMD EPYC).", "Together these used 4.9 vCPU-minutes."]}}